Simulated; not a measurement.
{"formula": "Bi6TeO12", "space_group": "R-3", "property": "phonon spectrum", "method": {"name": "harmonic phonons by finite displacements in r²SCAN+rVV10", "program": "The DFT code for the forces and phonopy 4.13 for the interpolation, with our own scripts for the force constants and sums", "known_error": "In our tests of r²SCAN on insulators without moments, the highest optical frequency at Γ, without any longitudinal shift, was typically 1.3% from the measured one (91 crystals) and the entropy at 298 K 1.2% (62), with nine in ten within about 6 and 4%, but one soft polar mode was 30% too low."}, "notes": ["The force constants are from frozen waves at 4 distinct wavevectors, on a superlattice that is at least 13 Å across.", "The LO–TO splitting is from Born charges and ε∞ found by perturbation theory with r²SCAN.", "The sums over the modes are given whether or not the crystal survives to each temperature, and leave out anharmonicity and thermal expansion.", "An instability between the calculated wavevectors could be missed, as could a weak one to a uniform strain.", "The Debye temperature is that of a Debye spectrum with the same mean frequency, and can lie far from the usual one, which rests on the sound waves.", "The dispersion's lines are in the reciprocal axes of the conventional cell, and run from Γ up to the wave that doubles the primitive cell. A point with * is interpolated, which is least sure for the lowest branches, and can make a real mode imaginary. At ζ = 0 the longitudinal modes have their shift for that direction.", "Wavevectors q are in the reciprocal axes of the conventional cell. After ≡ comes the shortest equivalent one.", "The vibrations are calculated without spin–orbit coupling, which can shift them with such heavy atoms.", "The remaining notes are on the crystal's structure and ground state.", "Without spin–orbit coupling, a wide gap in r²SCAN+rVV10 of an oxide of Bi is typically within about 10% of the measured edge of absorption.", "With spin–orbit coupling a gap in r²SCAN+rVV10 is usually too narrow, so it needn't be nearer the real one than the gap without."], "values": {"has_imaginary_modes": false, "highest_frequency_cm-1": 710, "optical_frequencies_at_gamma_cm-1": [70, 70, 70, 77, 77, 82, 90, 96, 96, 115, 115, 127, 134, 136, 136, 141, 141, 154, 161, 197, 199, 199, 214, 220, 220, 236, 236, 265, 265, 276, 276, 304, 304, 307, 307, 349, 353, 353, 354, 354, 389, 417, 468, 481, 524, 524, 534, 534, 595, 601, 601, 612, 612, 707], "frequencies_at_zone_boundary_cm-1": {"q = (0, 1/2, 1) ≡ (1/2, 1/2, 0)": [36, 55, 57, 63, 63, 70, 76, 76, 77, 87, 90, 109, 114, 122, 122, 124, 127, 134, 135, 157, 160, 174, 183, 198, 204, 212, 219, 219, 252, 255, 267, 270, 282, 286, 290, 294, 312, 314, 339, 355, 360, 363, 368, 419, 427, 443, 503, 519, 526, 542, 555, 586, 588, 613, 618, 675, 709], "q = (1/2, 0, 1/2)": [42, 43, 51, 52, 62, 66, 76, 80, 82, 87, 91, 106, 108, 112, 122, 125, 126, 142, 147, 151, 152, 177, 191, 195, 202, 211, 214, 219, 237, 252, 258, 269, 279, 294, 295, 319, 321, 337, 340, 354, 358, 365, 373, 419, 423, 455, 490, 512, 514, 553, 555, 590, 601, 613, 636, 651, 708], "q = (0, 0, 3/2) ≡ (0, 1, 1/2)": [56, 56, 63, 64, 64, 76, 78, 78, 85, 89, 89, 94, 104, 104, 120, 120, 126, 149, 149, 158, 160, 180, 180, 193, 193, 202, 226, 241, 241, 247, 263, 272, 272, 289, 294, 294, 313, 313, 356, 362, 362, 365, 365, 402, 431, 432, 512, 521, 521, 551, 551, 586, 608, 608, 647, 647, 706]}, "dispersion_cm-1": {"(ζ, 0, 0)": {"ζ = 0": [0, 0, 0, 70, 70, 70, 77, 80, 82, 90, 96, 96, 115, 126, 127, 134, 136, 140, 141, 141, 154, 161, 197, 199, 199, 214, 220, 220, 236, 263, 265, 276, 276, 286, 304, 304, 307, 314, 349, 353, 353, 354, 389, 417, 425, 468, 481, 524, 524, 534, 554, 595, 601, 601, 612, 682, 707], "ζ = 3/4*": [40, 51, 57, 59, 67, 68, 74, 78, 81, 84, 90, 109, 113, 115, 122, 124, 125, 136, 145, 151, 163, 175, 189, 191, 206, 210, 218, 234, 250, 252, 264, 267, 274, 285, 288, 302, 312, 315, 345, 354, 359, 361, 369, 411, 427, 441, 506, 521, 524, 544, 551, 587, 595, 598, 636, 667, 708], "ζ = 3/2": [36, 55, 57, 63, 63, 70, 76, 76, 77, 87, 90, 109, 114, 122, 122, 124, 127, 134, 135, 157, 160, 174, 183, 198, 204, 212, 219, 219, 252, 255, 267, 270, 282, 286, 290, 294, 312, 314, 339, 355, 360, 363, 368, 419, 427, 443, 503, 519, 526, 542, 555, 586, 588, 613, 618, 675, 709]}, "(ζ, ζ, 0)": {"ζ = 0": [0, 0, 0, 70, 70, 70, 77, 80, 82, 90, 96, 96, 115, 126, 127, 134, 136, 140, 141, 141, 154, 161, 197, 199, 199, 214, 220, 220, 236, 263, 265, 276, 276, 286, 304, 304, 307, 314, 349, 353, 353, 354, 389, 417, 425, 468, 481, 524, 524, 534, 554, 595, 601, 601, 612, 682, 707], "ζ = 1/3*": [27, 43, 53, 61, 69, 70, 74, 77, 83, 87, 92, 107, 117, 117, 124, 126, 127, 132, 138, 156, 157, 164, 187, 202, 206, 211, 215, 223, 251, 258, 267, 269, 280, 286, 292, 297, 311, 315, 338, 353, 355, 360, 375, 421, 426, 448, 498, 520, 525, 542, 555, 587, 592, 610, 617, 677, 708], "ζ = 1/2": [36, 55, 57, 63, 63, 70, 76, 76, 77, 87, 90, 109, 114, 122, 122, 124, 127, 134, 135, 157, 160, 174, 183, 198, 204, 212, 219, 219, 252, 255, 267, 270, 282, 286, 290, 294, 312, 314, 339, 355, 360, 363, 368, 419, 427, 443, 503, 519, 526, 542, 555, 586, 588, 613, 618, 675, 709]}, "(0, 0, ζ)": {"ζ = 0": [0, 0, 0, 70, 70, 70, 77, 77, 82, 90, 96, 96, 115, 115, 134, 136, 136, 141, 141, 143, 154, 188, 199, 199, 207, 220, 220, 236, 236, 256, 265, 265, 276, 276, 304, 307, 307, 349, 353, 353, 354, 354, 389, 414, 417, 468, 484, 524, 524, 534, 534, 601, 601, 612, 612, 675, 707], "ζ = 3/4*": [47, 47, 52, 61, 61, 66, 67, 67, 89, 90, 90, 108, 113, 113, 121, 130, 130, 134, 144, 144, 162, 192, 195, 195, 203, 203, 216, 231, 242, 242, 262, 262, 286, 286, 291, 314, 314, 327, 353, 353, 359, 365, 365, 408, 422, 444, 505, 515, 515, 553, 553, 591, 591, 611, 645, 645, 710], "ζ = 3/2": [56, 56, 63, 64, 64, 76, 78, 78, 85, 89, 89, 94, 104, 104, 120, 120, 126, 149, 149, 158, 160, 180, 180, 193, 193, 202, 226, 241, 241, 247, 263, 272, 272, 289, 294, 294, 313, 313, 356, 362, 362, 365, 365, 402, 431, 432, 512, 521, 521, 551, 551, 586, 608, 608, 647, 647, 706]}}, "density_of_states": {"bin_width_cm-1": 40, "percent_of_modes": [1, 13, 10, 12, 6, 7, 7, 9, 6, 3, 4, 2, 4, 5, 3, 4, 2, 2]}, "mean_frequency_cm-1": 277, "mean_frequency_by_element_cm-1": {"Bi": 109, "Te": 245, "O": 364}, "debye_temperature_of_the_mean_frequency_K": 532, "widest_gap_cm-1": 25, "branch_groups": [{"branches": 43, "range_cm-1": [0, 389], "kinetic_energy_percent": {"O": 52, "Bi": 41}}, {"branches": 3, "range_cm-1": [402, 468], "kinetic_energy_percent": {"O": 95}}, {"branches": 3, "range_cm-1": [481, 526], "kinetic_energy_percent": {"O": 99}}, {"branches": 2, "range_cm-1": [534, 557], "kinetic_energy_percent": {"O": 98}}, {"branches": 5, "range_cm-1": [582, 682], "kinetic_energy_percent": {"O": 95}}, {"branches": 1, "range_cm-1": [706, 710], "kinetic_energy_percent": {"O": 99}}], "zero_point_energy_meV_per_atom": 51.6, "vibrational_free_energy_meV_per_atom": {"50 K": 51, "100 K": 48, "200 K": 33, "298 K": 10, "600 K": -100, "1000 K": -303}, "vibrational_entropy_J_per_K_mol_atoms": {"50 K": 3.2, "100 K": 8.8, "200 K": 18.9, "298 K": 26.6, "600 K": 42.3, "1000 K": 54.7}, "isochoric_heat_capacity_J_per_K_mol_atoms": {"50 K": 5.5, "100 K": 11.1, "200 K": 17.7, "298 K": 20.8, "600 K": 23.7, "1000 K": 24.5}, "isochoric_specific_heat_at_298_K_J_per_g_K": 0.251, "mean_on_site_force_constant_N_per_m": {"Bi": 203, "Te": 626, "O": 151}, "rms_displacement_along_one_axis_at_298_K_Å": {"Bi": 0.083, "Te": 0.074, "O": 0.106}, "rms_displacement_along_one_axis_at_0_K_Å": {"Bi": 0.031, "Te": 0.03, "O": 0.062}, "rms_displacement_by_axis_at_298_K_Å": {"Bi": {"c": 0.082, "perpendicular to c": 0.083}, "Te": {"c": 0.061, "perpendicular to c": 0.079}, "O": {"c": 0.096, "perpendicular to c": 0.11}}}, "structure": {"cell": {"a": 10.41, "c": 9.317}, "sites": [["Bi", "18f", 0.0465, 0.2393, 0.6558], ["Te", "3a", 0, 0, 0], ["O", "18f", 0.0428, 0.172, 0.8845], ["O", "18f", 0.039, 0.2019, 0.3902]], "relaxed_in": "r²SCAN+rVV10", "starting_structure": "a calculated one from the Open Quantum Materials Database"}, "ground_state": {"method": "r²SCAN+rVV10", "program": "dft", "energy_above_hull_meV_per_atom": 17, "magnetic_order": "none"}, "notes_on_the_results": {"notes": ["The optical frequencies at Γ are without the shift of the longitudinal modes, which takes none above the highest.", "The zone's boundary is listed only where a wave doubles the cell. The softest mode there has 79% of its kinetic energy on Bi and 12% on O."]}, "run_times": {"this_property": ["r²SCAN+rVV10 single point (19 atoms, 4×4×4 k-mesh): 17 s on 4 vCPUs (AMD EPYC).", "r²SCAN+rVV10 single point, 91 runs: from 10 s (19 atoms, 4×4×4 k-mesh) to 48 s (38 atoms, 32 k-points) on 16 vCPUs (AMD EPYC), summing to 38 min.", "r²SCAN DFPT permittivity and Born charges with their ground state (19 atoms, 54 k-points, further k-points of its own for the field's response): 12 s on 16 vCPUs (AMD EPYC).", "phonopy, phonon spectrum and thermal properties from given force constants (19 atoms): 4 s on 4 vCPUs (AMD EPYC).", "phonopy, phonon density of states from given force constants (19 atoms): 2 s on 4 vCPUs (AMD EPYC).", "phonopy, phonon dispersion from given force constants (19 atoms): 1 s on 4 vCPUs (AMD EPYC).", "Together these used 10 vCPU-hours."]}}